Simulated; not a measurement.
{"formula": "MnPd5Cu2", "space_group": "I4/mmm", "property": "magnetic ground state among collinear orders", "method": {"name": "r²SCAN", "program": "dft", "known_error": "On metals of V to Ni other than oxides and halides in our tests, it told rightly whether a magnet has a net moment or is an antiferromagnet in 82 of 96, made strong magnets' net moments 14% too large on average, and gave moments to 13 of 22 that have no magnetic order. Its competing phases and elements may have used any of our builds. Put on one zero, their energies agreed within 0.13 meV per atom in nine of ten, but about one magnetic run in fifty ended in another state."}, "notes": ["The moments are spins alone, and a site's is that within a sphere whose radius is about 0.4 of its atom's shortest bond.", "A label such as Pd2 counts that element's sites, in the structure's order.", "Plain r²SCAN's moments in the antiferromagnetic metals that we tested were about right where the measured ones are large, but 1 to 2 μB too high where those are about 2 μB or less. Plain r²SCAN also gives moments, small or large, to many metals that have no magnetic order."], "caution": "Some of these results are doubtful; see the notes after them.", "structure": {"cell": {"a": 5.558, "c": 7.315}, "sites": [["Mn", "2a", 0, 0, 0], ["Pd", "2b", 0, 0, 0.5], ["Pd", "8f", 0.25, 0.25, 0.25], ["Cu", "4c", 0, 0.5, 0]], "relaxed_in": "r²SCAN", "starting_structure": "a calculated one from the Alexandria database"}, "values": {"magnetic_order": "antiferromagnetic", "kind_of_order_is_decided_in_this_method": true, "net_moment_μB_per_formula_unit": 0.0, "site_moments_μB": {"Mn": [4.19, -4.19], "Pd2": [0.07, -0.07, 0.0]}, "list_of_orders": [{"order": "the ground state's order (spins opposed in half of the Mn–Mn pairs at 5.37 Å, all at 5.56 Å and all at 7.31 Å)", "energy_meV_per_magnetic_atom": -24}, {"order": "spins opposed in half of the Mn–Mn pairs at 5.37 Å, half at 5.56 Å and all at 7.31 Å", "energy_meV_per_magnetic_atom": -23}, {"order": "spins opposed in half of the Mn–Mn pairs at 5.37 Å, all at 5.56 Å and none at 7.31 Å", "energy_meV_per_magnetic_atom": -22}, {"order": "spins opposed in all of the Mn–Mn pairs at 5.37 Å, none at 5.56 Å and none at 7.31 Å", "energy_meV_per_magnetic_atom": -20}, {"order": "parallel spins", "energy_meV_per_magnetic_atom": 0}]}, "ground_state": {"method": "r²SCAN", "program": "dft", "energy_above_hull_meV_per_atom": 34}, "notes_on_the_results": {"notes": ["By their coarse meshes of k-points, the list's energies can be several meV off.", "The crystal's relaxation moved far from the starting structure.", "Spins are opposed in half of the Mn–Mn pairs at 5.37 Å and in all at 5.56 Å. The spins form (111) layers 1.7 Å apart, two up and two down.", "This is the lowest state found from ten collinear starts. The list's distances and energies, per Mn, are from rougher runs with fewer k-points, on the structure relaxed from parallel spins. With the full k-points, and relaxed only where that promised a gain, this state lies 28 meV per Mn below parallel spins. Relaxing this order promised next to no gain, so its structure is the one to which the parallel start relaxed. The list leaves out further states, from −15.8 up."]}}